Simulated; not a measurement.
{"formula": "NbN2F5", "space_group": "Imm2", "property": "Raman spectrum", "method": {"name": "harmonic modes at Γ, from force constants by displacements in r²SCAN+rVV10, and Born charges and Raman tensors by perturbation theory in r²SCAN, with Placzek's formula for a powder's areas at 532 nm and 300 K, off resonance", "program": "The DFT code, with our own scripts for the modes, their symmetries and their areas", "known_error": "In our tests on 40 insulators, half of 110 measured Raman lines were met within 1.4%, and nine in ten within 7%; the line of largest area was the one that is measured strongest in 8 of 10 crystals (whose spectra we took from memory), and no efficiency was set against a measured one."}, "notes": ["Strongest means of largest area. Widths aren't calculated, and a narrow line may stand taller.", "Only a few kinds of bond are examined in naming a mode's motion, so it may also stretch others.", "Polar modes are given at their transverse frequencies, with only the Raman area that is scattered within about 15 cm⁻¹ of those. Their longitudinal and oblique waves scatter at other frequencies, and are left out of the lines, the total and the shares.", "Stability away from Γ wasn't calculated.", "The remaining notes are on the crystal's structure and ground state.", "The gap of a halide in r²SCAN+rVV10 is typically 25 to 35% too narrow, by our tests."], "values": {"lines_allowed_by_symmetry": 21, "strongest_line_cm-1": 714, "strongest_line_percent_of_area": 20, "strongest_line_efficiency_1e-9_per_cm_per_sr": 42, "total_efficiency_1e-9_per_cm_per_sr": 210, "lines": [{"frequency_cm-1": 61, "symmetry": "A2", "area_percent_of_strongest": 2, "kinetic_energy_and_motion": "F 99%"}, {"frequency_cm-1": 84, "symmetry": "A2", "area_percent_of_strongest": 55, "kinetic_energy_and_motion": "F 96%"}, {"frequency_cm-1": 87, "symmetry": "B1", "area_percent_of_strongest": 7, "kinetic_energy_and_motion": "N 77%"}, {"frequency_cm-1": 94, "symmetry": "A1", "area_percent_of_strongest": 1, "kinetic_energy_and_motion": "N 85%; shifts N₂ groups"}, {"frequency_cm-1": 102, "symmetry": "B2", "area_percent_of_strongest": "<1", "kinetic_energy_and_motion": "N 83%; shifts N₂ groups"}, {"frequency_cm-1": 115, "symmetry": "B1", "area_percent_of_strongest": 13, "kinetic_energy_and_motion": "N 84%"}, {"frequency_cm-1": 149, "symmetry": "A2", "area_percent_of_strongest": 35, "kinetic_energy_and_motion": "N 95%; turns N₂ groups"}, {"frequency_cm-1": 177, "symmetry": "B2", "area_percent_of_strongest": 13, "kinetic_energy_and_motion": "F 96%"}, {"frequency_cm-1": 184, "symmetry": "B2", "area_percent_of_strongest": 40, "kinetic_energy_and_motion": "F 95%"}, {"frequency_cm-1": 188, "symmetry": "B1", "area_percent_of_strongest": 46, "kinetic_energy_and_motion": "F 77%, N 19%"}, {"frequency_cm-1": 192, "symmetry": "B1", "area_percent_of_strongest": 42, "kinetic_energy_and_motion": "F 95%"}, {"frequency_cm-1": 199, "symmetry": "A1", "area_percent_of_strongest": 8, "kinetic_energy_and_motion": "F 66%, Nb 31%"}, {"frequency_cm-1": 247, "symmetry": "B1", "area_percent_of_strongest": 1, "kinetic_energy_and_motion": "F 85%"}, {"frequency_cm-1": 249, "symmetry": "B2", "area_percent_of_strongest": 1, "kinetic_energy_and_motion": "F 82%, Nb 17%"}, {"frequency_cm-1": 307, "symmetry": "A1", "area_percent_of_strongest": 42, "kinetic_energy_and_motion": "F 100%"}, {"frequency_cm-1": 557, "symmetry": "A1", "area_percent_of_strongest": 35, "kinetic_energy_and_motion": "F 89%; stretches Nb–F"}, {"frequency_cm-1": 636, "symmetry": "A2", "area_percent_of_strongest": 31, "kinetic_energy_and_motion": "F 100%; stretches Nb–F"}, {"frequency_cm-1": 669, "symmetry": "B1", "area_percent_of_strongest": "<1", "kinetic_energy_and_motion": "F 72%, Nb 28%; stretches Nb–F"}, {"frequency_cm-1": 669, "symmetry": "B2", "area_percent_of_strongest": "<1", "kinetic_energy_and_motion": "F 72%, Nb 28%; stretches Nb–F"}, {"frequency_cm-1": 714, "symmetry": "A1", "area_percent_of_strongest": 100, "kinetic_energy_and_motion": "F 97%; stretches Nb–F"}, {"frequency_cm-1": 2416, "symmetry": "A1", "area_percent_of_strongest": 31, "kinetic_energy_and_motion": "N 100%; stretches N–N"}], "optical_modes_by_where_symmetry_allows_them": {"Raman": "4A2", "Raman and infrared": "6A1 + 6B1 + 5B2"}, "mean_electronic_permittivity": 2.08}, "structure": {"cell": {"a": 7.185, "b": 8.498, "c": 4.198}, "sites": [["Nb", "2a", 0, 0, 0], ["N", "4c", 0.4239, 0, 0.4026], ["F", "2a", 0, 0, 0.4517], ["F", "8e", 0.1786, 0.152, 0.912]], "relaxed_in": "r²SCAN+rVV10", "starting_structure": "a calculated one from the Alexandria database"}, "ground_state": {"method": "r²SCAN+rVV10", "program": "dft", "energy_above_hull_meV_per_atom": 61, "magnetic_order": "none"}, "notes_on_the_results": {"notes": ["In the vibration at 714 cm⁻¹, with the largest move of an atom taken as 0.1 Å, the first-order changes of length include −0.01 to +0.10 Å for Nb–F (1.86 to 1.90 Å long, and changing most at 1.86).", "For the three strongest lines, the sites with at least 15% of the kinetic energy are: F2 (97%) in the A1 line at 714 cm⁻¹; F2 (96%) in the A2 line at 84 cm⁻¹; F2 (72%) and N (19%) in the B1 line at 188 cm⁻¹. An element's sites are numbered in the structure's order."]}, "run_times": {"this_property": ["r²SCAN+rVV10 finite-difference Γ-point phonons with their ground state (8 atoms, 80 k-points): 57 s on 16 vCPUs (Intel Xeon).", "r²SCAN DFPT permittivity and Born charges with their ground state (8 atoms, 80 k-points, further k-points of its own for the field's response): 24 s on 4 vCPUs (Intel Xeon).", "r²SCAN DFPT Raman tensors and χ⁽²⁾ with their ground state (8 atoms, 4×4×4 k-mesh, 6×6×6 k-mesh for the density and further k-points of its own for the field's response): 51 s on 16 vCPUs (Intel Xeon).", "Together these used 30 vCPU-minutes."]}}